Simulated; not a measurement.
{"formula": "Li2O", "space_group": "Fm-3m", "property": "barrier to an ion's migration", "of": {"ion": "Li", "charge": 1, "mechanism": "vacancy", "path": "the easiest"}, "method": {"name": "r²SCAN in a supercell, on paths from nudged elastic bands in the learned potential PET-MAD", "program": "The DFT code, with UPET 0.3.1 and ASE 3.30 for the paths", "known_error": "For vacancies of singly charged cations in eleven crystals in our tests, plain r²SCAN missed measured barriers by 0.1 eV on average, and at worst by 0.3 eV."}, "notes": ["The barrier is the least energy, above the lowest form of one isolated vacancy, at which the hops that were found join into an endless path. The energy to make the vacancy, its binding to other defects, and zero-point motion are left out.", "The supercell has 81 atoms and repeats every 9.7 Å, with the crystal's lattice held. The vacancy is made by removing Li⁺, against a uniform background charge, so no polaron goes with it.", "The potential's own values, the neighbours at the saddle and the size corrections come from structures that the learned potential PET-MAD relaxed and DFT didn't. The potential was trained on r²SCAN, and has no notion of charge.", "Each energy has its own size correction, for the strain between the defect and its periodic copies, which the potential finds in a cell of 324 atoms.", "Fixed settings of the search for hops, unless a run says otherwise: BFGS relaxes the defect's forms to 0.015 eV/Å or for 150 steps, whichever comes first. A band starts with 5 to 9 images between its ends, and has springs of 1 eV/Å² and the improved tangent. FIRE moves it to 0.3 eV/Å or for 25 steps, and then, with its top image climbing and looser limits for the others, to 0.04 eV/Å or for 80 steps. A band that passes a resting place is split there. A top image that hasn't settled is then moved on its own, by BFGS. A hop is given up if its ends relax to other places, if over 0.12 eV/Å is left on its top image, or if an atom jumps over 2.2 Å between images. In a larger cell BFGS relaxes each form and saddle to 0.01 eV/Å or for 110 steps, with a saddle kept from moving along its band. Any band still running 120 minutes into the search is stopped, and so is any relaxation at 180 minutes.", "Fixed settings of DFT's correction of a hop: it takes up to 10 quasi-Newton steps, which start from the potential's force constants and move no atom over 0.2 Å. They end once the next is predicted to change the energy by under 0.02 eV, or 0.06 after the last that is allowed, and that change is added. A saddle whose first forces reach 0.15 eV/Å (rms) is also tested by a step off it, if any step is left.", "The remaining notes are on the crystal's structure and ground state.", "The gap in r²SCAN is typically 20 to 30% too narrow, by our tests."], "caution": "Some of these results are doubtful; see the notes after them.", "values": {"barrier_eV": 0.28, "path_crosses_the_crystal": "in all three directions", "hops_calculated_in_DFT": [{"between": "two Li sites", "length_Å": 2.29, "direction": "along ⟨100⟩", "saddle_above_the_lowest_form_eV": 0.28}], "neighbours_of_the_moving_ion": {"at_the_limiting_saddle": "2 O at 1.77 Å and 8 Li at 2.48 to 2.51 Å", "nearest_other_atom_there": "O at 2.84 Å", "nearest_O_there_had_they_not_moved": "1.62 Å", "nearest_O_when_it_is_on_its_lattice_site": "4 at 1.98 Å"}, "size_correction_in_the_barrier_eV": 0.01, "by_the_learned_potential_alone": {"barrier_eV": 0.25, "energies_along_the_limiting_hop_without_size_correction_eV": [0.0, 0.07, 0.18, 0.25, 0.21, 0.08, 0.0], "limiting_hop_bows_by_Å": 0.0}}, "structure": {"cell": {"a": 4.573}, "sites": [["Li", "8c", 0.25, 0.25, 0.25], ["O", "4a", 0, 0, 0]], "relaxed_in": "r²SCAN", "starting_structure": "a measured one from the Crystallography Open Database"}, "ground_state": {"method": "r²SCAN", "program": "dft", "energy_above_hull_meV_per_atom": 0, "magnetic_order": "none"}, "notes_on_the_results": {"notes": ["For the vacancy and the saddle, DFT's energy is that of a structure which the potential relaxed and DFT didn't, since DFT's forces on it were already small.", "On the potential's vacancy and saddle, r²SCAN found forces of 0.04 eV/Å (rms), so small that the energy to be gained by relaxing was only estimated.", "In the supercell the potential has 0.25 eV for the saddle that limits its own easiest path, and on the same structures, with no atom moved, a second potential, PET-OMat, has 0.26 eV.", "The search follows a limited number of forms and hops, and can miss a lower path. Of 2 candidate hops, 1 was followed to a saddle."]}, "run_times": {"this_property": ["The learned potential PET-MAD, relaxations and nudged elastic bands for a vacancy's hops (80 atoms, at least 1 path, minima and saddles relaxed again with 323 atoms): 1.9 min on 16 vCPUs (Intel Xeon).", "The learned potential PET-MAD, finite-difference Hessian to precondition DFT's steps, 2 runs (80 atoms): 2.1 to 2.2 min each on 4 vCPUs (AMD EPYC).", "r²SCAN single point, 2 runs (80 atoms, 1 k-point, charged cell): 9 to 21 s each on 4 vCPUs (Intel Xeon).", "Together these used 50 vCPU-minutes."]}}